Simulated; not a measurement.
{"formula": "CsNp(PO4)2", "space_group": "P-3", "property": "magnetic ordering temperature, exchange couplings and magnons", "method": {"name": "r²SCAN+U (U = 1 eV on Np) fit to collinear orders' energies, with a classical Monte Carlo", "program": "The DFT code and UppASD 6.0.2", "known_error": "Our tests had too few crystals with such spins to give its error."}, "notes": ["These values belong to the calculated collinear order, which may well not be the real one, and another order would have others.", "The couplings are from the energies of collinear orders, with the relaxed crystal held. 6 runs were made, in cells of up to 24 atoms. The k-meshes have 24 to 36 points.", "The Curie–Weiss temperature is much rougher than an ordering temperature, and can have the wrong sign where couplings compete.", "With the same couplings, quantum spins S would have mean-field and Curie–Weiss temperatures (S + 1)/S times as large as these classical ones.", "With a U the couplings and magnons may still be too strong. Classical spins order too low, which can hide that in the temperature.", "The remaining notes are on the crystal's structure and ground state.", "The ground state's moments on neptunium are the spins alone, without the orbital moments that spin–orbit coupling brings. The real moments on neptunium, and their order, may be quite different, or they may vanish.", "With spin–orbit coupling a gap in r²SCAN+U is usually too narrow, so it needn't be nearer the real one than the gap without.", "r²SCAN+U can choose the wrong magnetic order, or give one to a crystal that really has none."], "caution": "Some of these results are doubtful; see the notes after them.", "values": {"curie_temperature_K": null}, "structure": {"cell": {"a": 5.155, "c": 9.202}, "sites": [["Cs", "1a", 0, 0, 0], ["Np", "1b", 0, 0, 0.5], ["P", "2d", "1/3", "2/3", 0.2943], ["O", "2d", "1/3", "2/3", 0.1335], ["O", "6g", 0.081, 0.3661, 0.3606]], "relaxed_in": "r²SCAN+U (U = 1 eV on Np)", "starting_structure": "a calculated one from the Open Quantum Materials Database"}, "ground_state": {"method": "r²SCAN+U", "program": "dft", "energy_above_hull_meV_per_atom": 20, "magnetic_order": "ferromagnetic", "kind_of_order_is_decided_in_this_method": false}, "notes_on_the_results": {"notes": ["Because of the f moments of Np, none of the figures below is given as a value.", "They are fitted to E = −Σ J e·e over pairs of unit vectors, so a positive J favours parallel spins. There are 2 couplings, out to 9.2 Å, which take in those of longer bonds. Of the couplings, 1 is too small to tell from none, and taken as none. The fit has no separate term for one bond within that reach, at 8.93 Å, so its coupling is either missing or taken in by others. The fit misses the energies by 0.00 meV per spin, where those energies span 1.4 meV per spin. The spins are Np 2.0 μB, by the orders' net moments. Spin–orbit coupling is left out, and the functional describes the f moments of Np badly, so what follows may be far from the truth.", "The chief couplings in meV, each with the first atom's number of such neighbours: Np–Np +0.36 (6 at 5.15 Å).", "All of one atom's couplings add up to: Np +2.16 meV.", "In the model this order is stable against every small turn, so no spiral, canting or other order lies lower.", "In a classical Monte Carlo (UppASD) it orders at 4.0 K, against 8.4 K in mean field. In one direction its order has next to no stiffness, since its layers or chains are hardly coupled or since couplings cancel, and a lone layer or chain of such spins never quite orders. So the Monte Carlo's figure is only an estimate: the temperature at which the order spreads across the finite sample that was simulated, or across one of its layers. Whether and where the real crystal orders would depend on its anisotropy and on quantum fluctuations, which are left out. The Curie–Weiss temperature is +8.4 K for these classical spins.", "Magnons, by UppASD's linear spin-wave theory without anisotropy: their band is 3.2 meV wide, and some spins twist almost freely, at least in one direction, so no stiffness is given for the long waves.", "The remaining notes are on the crystal's structure and ground state.", "The magnetic order is undecided, since the lowest states are too close to rank with confidence."]}, "run_times": {"this_property": ["r²SCAN+U single point, 6 runs (24 atoms, spin-polarised): from 23 s to 49 s (both of those: 24 k-points) on 16 vCPUs (Intel Xeon), summing to 3.5 min.", "UppASD, classical Heisenberg Monte Carlo temperature scan with the model's ground state and spin waves (1 spin and 3 couplings per cell, supercells of some thousands of spins): 15 s on 16 vCPUs (Intel Xeon).", "Together these used 59 vCPU-minutes."]}}